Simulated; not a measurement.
{"formula": "Fe4Pd4Pt", "space_group": "I4/mmm", "property": "band gap", "method": {"name": "HSE06, without phonons or spin–orbit coupling", "program": "dft", "known_error": "In our tests HSE06 closed several narrow gaps, of up to 0.3 eV, and an optical one of 0.75 eV. A zero can also be false where the real crystal has a lower symmetry."}, "notes": ["The remaining notes are on the crystal's structure and ground state.", "r²SCAN puts the magnetic metals Cr, Fe and Co too low in energy beside many of their compounds, so one that has been made can seem unstable, most of all where that element is among its competing phases.", "r²SCAN can give a metal moments that are too large, or that the real one lacks, and can choose the wrong order."], "structure": {"cell": {"a": 7.912, "c": 4.01}, "sites": [["Fe", "8i", 0.3375, 0, 0], ["Pd", "8h", 0.3291, 0.3291, 0], ["Pt", "2a", 0, 0, 0]], "relaxed_in": "r²SCAN", "starting_structure": "a calculated one from the Alexandria database"}, "values": {"band_gap_eV": 0.0}, "ground_state": {"method": "r²SCAN", "program": "dft", "energy_above_hull_meV_per_atom": 65, "band_gap_eV": 0.0, "band_gap_with_spin_orbit_eV": 0.0, "magnetic_order": "ferromagnetic"}, "notes_on_the_results": {"notes": ["Neither spin has a gap at the Fermi level in HSE06."]}, "run_times": {"this_property": ["HSE06 single point with band energies (9 atoms, 192 k-points, bands at 8 k-points, spin-polarised): 78 s on 16 vCPUs (AMD EPYC).", "HSE06 single point (9 atoms, 192 k-points, spin-polarised): 48 s on 16 vCPUs (AMD EPYC).", "Together these used 34 vCPU-minutes."]}}